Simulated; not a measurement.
{"formula": "CsGa3", "space_group": "I-4m2", "property": "dielectric response", "method": {"name": "r²SCAN perturbation theory, at 0 K", "program": "dft", "known_error": "In our tests against measurements, in r²SCAN, electronic permittivities of main-group and closed-shell compounds were typically 4% too high (65 crystals), and static ones from 20 to 40 were 16% off (20, mostly measured at room temperature)."}, "notes": ["In our tests on crystals that have gaps under 1.5 eV and no Pb or Bi, the electronic permittivity was up to 40% off.", "The indices and the reflectance, at normal incidence, hold well below the gap and above the vibrations, and the polarisability is by Clausius and Mossotti's relation. A single permittivity is a mean over directions, and the single index and the reflectance follow from the mean electronic permittivity. The principal indices are listed lowest first, and the birefringence is their spread.", "Tensors have x along a and y in the plane of a and b, and a Born tensor is that of the atom at its site's listed position, with a row for each direction of the field. An element's sites are numbered in the structure's order.", "The listed frequencies are harmonic, at Γ and transverse, with each degenerate set given once. Stability away from Γ wasn't calculated.", "The static permittivity is for a cell that keeps its shape, so it leaves out any part from a piezoelectric strain."], "caution": "Some of these results are doubtful; see the notes after them.", "structure": {"cell": {"a": 6.396, "c": 15.265}, "sites": [["Cs", "2a", 0, 0, 0], ["Cs", "4f", 0, 0.5, 0.1274], ["Ga", "2b", 0, 0, 0.5], ["Ga", "8i", 0.2091, 0, 0.2253], ["Ga", "8i", 0.3077, 0, 0.389]], "relaxed_in": "r²SCAN", "starting_structure": "a calculated one from the Materials Project"}, "values": {"static_permittivity": 31.3, "electronic_permittivity": 28.1, "ionic_permittivity": 3.15, "refractive_index": 5.3, "principal_refractive_indices": [4.63, 5.612, 5.612], "birefringence": 0.982, "reflectance_below_the_gap": 0.466, "electronic_polarisability_Å3_per_formula_unit": 22.4, "static_permittivity_tensor": [[35.1, 0, 0], [0, 35.1, 0], [0, 0, 23.7]], "electronic_permittivity_tensor": [[31.5, 0, 0], [0, 31.5, 0], [0, 0, 21.4]], "born_charges_e": [{"site": "Cs1", "mean": 0.89, "tensor": [[0.86, 0, 0], [0, 0.86, 0], [0, 0, 0.96]]}, {"site": "Cs2", "mean": 1.29, "tensor": [[1.42, 0, 0], [0, 1.38, 0], [0, 0, 1.06]]}, {"site": "Ga1", "mean": 0.61, "tensor": [[0.5, 0, 0], [0, 0.5, 0], [0, 0, 0.84]]}, {"site": "Ga2", "mean": 0.14, "tensor": [[1.49, 0, 0.5], [0, -0.28, 0], [-0.6, 0, -0.78]]}, {"site": "Ga3", "mean": -1.16, "tensor": [[-1.04, 0, -1.02], [0, -2.25, 0], [-1.79, 0, -0.2]]}], "infrared_active_frequencies_cm-1": [52, 64, 70, 75, 79, 89, 92, 107, 139, 146, 160, 172, 191, 203, 247], "permittivity_that_each_adds": [0.3, 0.32, 0.0, 0.58, 0.24, 0.05, 0.02, 0.17, 0.61, 0.24, 0.07, 0.39, 0.0, 0.05, 0.1], "other_optical_frequencies_cm-1": [80, 95, 96, 98, 107, 146, 150, 220, 237], "highest_polar_longitudinal_frequency_cm-1": 249}, "ground_state": {"method": "r²SCAN", "program": "dft", "energy_above_hull_meV_per_atom": 0, "magnetic_order": "none"}, "notes_on_the_results": {"notes": ["The k-mesh may be coarse for the vibrations. It wasn't refined further, since a small error in their forces would change the static permittivity by under 4%.", "The least direct gap is only 0.53 eV in r²SCAN, whose gaps are usually too narrow, so the electronic permittivity and the figures that grow with it may be too large. In our tests r²SCAN's ε∞ was 7% above measurement in GaAs, but 29% in Cu₂O, whose band edge has d states.", "Of the 3.15 that the ions add to the mean permittivity, 0.61 comes from the vibration at 139 cm⁻¹ (kinetic energy 96% Ga), 0.58 from that at 75 cm⁻¹ (84% Ga and 16% Cs) and 0.39 from that at 172 cm⁻¹ (100% Ga). The lowest vibration that adds 0.1 or more is at 52 cm⁻¹ (86% Cs and 14% Ga), and adds 0.30. The polar vibrations' mean frequency, weighted by what each adds and taken over inverse squares, is 86 cm⁻¹.", "The lowest optical vibration's kinetic energy is 86% Cs and 14% Ga, and the highest one's 100% Ga.", "The remaining notes are on the crystal's structure and ground state.", "In r²SCAN, a gap as narrow as this crystal's is often half the real one, or less."]}, "run_times": {"this_property": ["r²SCAN DFPT Γ-point phonons, permittivity and Born charges with their ground state (12 atoms, 147 k-points, 588-point k-mesh for the density and further k-points of its own for the field's response): 4.2 min on 16 vCPUs (AMD EPYC)."]}}